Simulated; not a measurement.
{"formula": "Fe3AlC", "space_group": "R-3m", "property": "shifts of the vibrations at Γ with pressure", "method": {"name": "harmonic modes at Γ, from force constants by displacements in r²SCAN, in cells with 2% less and more volume, with the shape and atoms relaxed, in the same magnetic order", "program": "The DFT code, with our own scripts for the modes and their slopes", "known_error": "In our only test on a metal, Sb, the slope was nearly twice the measured one, while in 14 insulators without moments, half of 62 measured slopes, all under 10 cm⁻¹ per GPa, were met within 0.4."}, "notes": ["A Grüneisen parameter is −d ln ν/d ln V, and a slope is that times the frequency over the bulk modulus, both at zero pressure and 0 K.", "In our tests on 20 non-magnetic metals in r²SCAN, 1.5 times the k-points along each axis changed the highest line's Grüneisen parameter by 3% or less in 18, and by 10 and 14% in the other two.", "In our tests, two codes' Grüneisen parameters differed by up to 0.15 for lines above 170 cm⁻¹, and mostly by up to 0.4 for those from 90 to 150, and none under 90 was compared.", "The k-points can move a metal's low modes far: in our tests a denser mesh raised one by half in one metal, and made a large imaginary one real in another.", "The remaining notes are on the crystal's structure and ground state.", "r²SCAN puts the magnetic metals Cr, Fe and Co too low in energy beside many of their compounds, so one that has been made can seem unstable, most of all where that element is among its competing phases.", "r²SCAN can give a metal moments that are too large, or that the real one lacks, and can choose the wrong order."], "caution": "Some of these results are doubtful; see the notes after them.", "values": {"highest_mode_slope_cm-1_per_GPa": 4.3, "highest_mode_gruneisen_parameter": 0.98, "least_gruneisen_parameter_of_modes_from_50_cm-1": 0.63, "modes": [{"frequency_cm-1": 201, "symmetry": "Eu", "allowed_in": "infrared", "gruneisen_parameter": 1.28, "slope_cm-1_per_GPa": 1.6, "kinetic_energy_and_motion": "Fe 97%"}, {"frequency_cm-1": 209, "symmetry": "A1u", "allowed_in": "neither Raman nor infrared", "gruneisen_parameter": 0.76, "slope_cm-1_per_GPa": 1.0, "kinetic_energy_and_motion": "Fe 100%"}, {"frequency_cm-1": 237, "symmetry": "A2u", "allowed_in": "infrared", "gruneisen_parameter": 1.92, "slope_cm-1_per_GPa": 2.9, "kinetic_energy_and_motion": "Al 86%"}, {"frequency_cm-1": 245, "symmetry": "A2u", "allowed_in": "infrared", "gruneisen_parameter": 1.02, "slope_cm-1_per_GPa": 1.6, "kinetic_energy_and_motion": "Fe 91%"}, {"frequency_cm-1": 249, "symmetry": "Eu", "allowed_in": "infrared", "gruneisen_parameter": 0.63, "slope_cm-1_per_GPa": 1.0, "kinetic_energy_and_motion": "Fe 75%, Al 16%"}, {"frequency_cm-1": 296, "symmetry": "Eu", "allowed_in": "infrared", "gruneisen_parameter": 1.42, "slope_cm-1_per_GPa": 2.6, "kinetic_energy_and_motion": "Al 68%, Fe 31%"}, {"frequency_cm-1": 658, "symmetry": "Eu", "allowed_in": "infrared", "gruneisen_parameter": 1.45, "slope_cm-1_per_GPa": 6.0, "kinetic_energy_and_motion": "C 83%, Fe 16%; stretches Fe–C"}, {"frequency_cm-1": 703, "symmetry": "A2u", "allowed_in": "infrared", "gruneisen_parameter": 0.98, "slope_cm-1_per_GPa": 4.3, "kinetic_energy_and_motion": "C 85%; stretches Fe–C"}], "bulk_modulus_GPa": 159, "percent_change_of_axes_for_1_percent_of_volume": {"a": 0.28, "c": 0.43}}, "structure": {"cell": {"a": 5.303, "c": 6.837}, "sites": [["Fe", "9d", 0.5, 0, 0.5], ["Al", "3b", 0, 0, 0.5], ["C", "3a", 0, 0, 0]], "relaxed_in": "r²SCAN", "starting_structure": "a calculated one from the Materials Project"}, "ground_state": {"method": "r²SCAN", "program": "dft", "energy_above_hull_meV_per_atom": 118, "magnetic_order": "antiferromagnetic"}, "notes_on_the_results": {"notes": ["If it's really a metal, free electrons largely hide the infrared lines.", "A separate calculation of its harmonic spectrum, by frozen waves, found no imaginary mode at its own wavevectors.", "The remaining notes are on the crystal's structure and ground state.", "The crystal's relaxation began in space group Pm-3m with 5 atoms in the primitive cell, and didn't keep that symmetry."]}, "run_times": {"this_property": ["r²SCAN relaxation in a fixed cell, 5 runs (10 atoms, 1,024 k-points, spin-polarised, 1 step): 12 to 15 s each on 16 vCPUs, summing to 69 s.", "r²SCAN finite-difference Γ-point phonons with their ground state, 3 runs (10 atoms, 1,024 k-points, spin-polarised): 7.1 to 8.1 min each on 16 vCPUs (AMD EPYC), summing to 23 min.", "Together these used 6.4 vCPU-hours."]}}